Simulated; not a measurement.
{"formula": "HgCdTe2", "space_group": "P3m1", "property": "point defect", "of": {"defect": "In on Cd's site"}, "method": {"name": "DD-RSH-CAM supercell at one k-point, with the atoms held where r²SCAN+rVV10 left them after a search in PBEsol, and corrected for its size", "program": "VASP 6.6.1, with our DFT code for the band gap and the permittivities, and pydefect 0.10.1 for the correction", "known_error": "Seventeen donors' levels were 0.19 eV from measured ones on average, but the six deeper than 0.1 eV were 0.4 off and the worst 1.7."}, "notes": ["Those differ slightly, which adds to the error of any difference between the runs, and can by itself fail a check.", "Charges from +1 to −1 were calculated, in a supercell of 48 atoms whose images lie 11.9 Å apart. There, at one mean-value k-point, away from Γ, VASP relaxed twelve defect structures with PBEsol, and then, with r²SCAN+rVV10, the best at each charge that the defect held. A relaxation stops, often at its first step in the second functional, once it is predicted to gain under 4 meV more in the first or 8 meV in the second, and that gain is counted. One that runs out of steps may have up to 50 meV left. The size correction (after Kumagai and Oba) uses a static permittivity of 14.0 to 14.4 by axis, from our DFT code's perturbation theory with r²SCAN. That functional gives this crystal a direct gap of only 0.24 eV, so the permittivity is a rough one, from a coarse k-mesh that avoids the points of high symmetry.", "A shallow level's depth isn't the hybrid's own, since the model takes its mass and permittivity from the study in r²SCAN.", "The remaining notes are on the crystal's structure and ground state.", "With spin–orbit coupling a gap in r²SCAN+rVV10 is usually too narrow, so it needn't be nearer the real one than the gap without."], "caution": "Some of these results are doubtful; see the notes after them.", "values": {"host_band_gap_eV": 0.87, "stable_charges": [1, 0], "transition_levels": [{"charges": "+1/0", "above_valence_band_eV": 0.87, "below_conduction_band_eV": 0.0, "kind": "shallow donor"}]}, "structure": {"cell": {"a": 4.606, "c": 7.556}, "sites": [["Hg", "1a", 0, 0, 0], ["Cd", "1b", "1/3", "2/3", 0.4985], ["Te", "1a", 0, 0, 0.3747], ["Te", "1b", "1/3", "2/3", 0.8731]], "relaxed_in": "r²SCAN+rVV10", "starting_structure": "a calculated one from the Open Quantum Materials Database"}, "ground_state": {"method": "r²SCAN+rVV10", "program": "our DFT code", "energy_above_hull_meV_per_atom": 9, "magnetic_order": "none"}, "notes_on_the_results": {"notes": ["VASP then ran DD-RSH-CAM on two of the defect's structures and on the perfect cell, with the atoms held. Those are the states that were stable in r²SCAN or might become so, and the hybrid hasn't tested any other charge. The valence-band top is the perfect cell's highest level, moved by r²SCAN's step from its k-point to the true top, and the gap of 0.9 eV is DD-RSH-CAM's by our DFT code. Spin–orbit coupling is left out, and may narrow that gap by up to a few tenths of an eV. DD-RSH-CAM's share of exact exchange falls from 100% at short range to 9% at long range, which is the inverse of the crystal's electronic permittivity, and is half way between at 0.4 Å.", "As the Fermi level rises through the gap, the defect's charge goes from +1 to 0. (+1/0) is shallow: no deeper state of its electron was found, and a hydrogen-like model with a calculated band mass of 0.061 free-electron masses binds it by under 0.01 eV. No negative state was found to be stable in the gap.", "Counting from the valence-band top, the study from r²SCAN+rVV10's energies, in HSE06's gap of 0.6 eV, has (+1/0) shallow, under 0.01 eV from the conduction-band bottom by a hydrogen-like model.", "At a charge of +1, it has 4 Te at 2.83 Å, where Cd had 4 Te at 2.82 Å.", "At a charge of −1 the extra electrons spread widely from each of the search's usual starting structures that settled in PBEsol, whose conduction band lies too low. So four distorted starting structures were relaxed again at a k-point where that band lies 0.44 eV higher. The lowest structure that kept those electrons localised was relaxed in r²SCAN+rVV10 at the usual k-point, and kept them there too.", "With so narrow a gap in r²SCAN the bands are far from parabolic, so the band mass is rough, and so is a shallow level's depth. Only the nearest neighbours are listed, so longer bonds may be left out.", "Another form of this crystal is 5 meV per atom lower, so this one may be unstable to a distortion that this supercell can't hold.", "The remaining notes are on the crystal's structure and ground state.", "In r²SCAN+rVV10, a gap as narrow as this crystal's is often half the real one, or less."]}, "run_times": {"this_property": ["Our DFT code, r²SCAN DFPT permittivity and Born charges with their ground state (4 atoms, 320 k-points, 1,183-point k-mesh for the density and further k-points of its own for the field's response): 22 s on 16 vCPUs (AMD EPYC).", "Our DFT code, RPA@r²SCAN dielectric matrix at one q-point with its ground state (4 atoms, 4 k-points, 1,246 empty bands, 150 eV screening cutoff): 8 s on 16 vCPUs (AMD EPYC).", "Our DFT code, DD-RSH-CAM single point (4 atoms, 144 k-points): 42 s on 16 vCPUs (AMD EPYC).", "Our DFT code, DD-RSH-CAM's screened stand-in single point with band energies (4 atoms, 144 k-points, bands at 4 k-points): 67 s on 16 vCPUs (AMD EPYC).", "Our DFT code, r²SCAN single point, 2 runs (4 atoms): 4 s (75 k-points) and 8 s (320 k-points) on 4 vCPUs (AMD EPYC).", "Our DFT code, r²SCAN single point with band energies, 4 runs (4 atoms, 196 k-points): from 7 s (bands at 7 k-points) to 11 s (bands at 117 k-points) on 4 vCPUs (AMD EPYC), summing to 35 s.", "Our DFT code, HSE06 single point (4 atoms, 144 k-points): 26 s on 16 vCPUs (AMD EPYC).", "Our DFT code, HSE06 single point with band energies (4 atoms, 144 k-points, bands at 4 k-points): 45 s on 16 vCPUs (AMD EPYC).", "Our DFT code, r²SCAN DFPT permittivity and Born charges with their ground state (4 atoms, 75 k-points): 2.5 min on 4 vCPUs (AMD EPYC).", "Our DFT code, r²SCAN DFPT Γ-point phonons with their ground state (4 atoms, 75 k-points): 6.7 min on 4 vCPUs (AMD EPYC).", "pydefect, finite-size charge corrections, 14 runs: 2 to 3 s each on 4 vCPUs, summing to 31 s.", "Its runs, timed or not, include those on the perfect crystal, and the semilocal search for the defect's structures."]}}